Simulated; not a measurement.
{"formula": "Cu2CdGeSe4", "space_group": "I-42m", "property": "band gap", "method": {"name": "HSE06, without phonons or spin–orbit coupling, but for the values that name the coupling", "program": "dft", "known_error": "In our tests on 80 compounds of Cu or Ag, HSE06 missed the measured gap by 0.35 eV on average, and was usually too narrow."}, "notes": ["The change that spin–orbit coupling makes to the gap is from HSE06 made self-consistent with it."], "caution": "The crystal's structure or ground state is in some doubt; see the notes after the results.", "structure": {"cell": {"a": 5.774, "c": 11.083}, "sites": [["Cu", "4d", 0, 0.5, 0.25], ["Cd", "2a", 0, 0, 0], ["Ge", "2b", 0, 0, 0.5], ["Se", "8i", 0.2306, 0.2306, 0.3647]], "relaxed_in": "r²SCAN", "starting_structure": "a calculated one from the Materials Project"}, "values": {"band_gap_eV": 0.85, "gap_type": "direct", "valence_top_at": "Γ", "conduction_bottom_at": "Γ", "least_direct_gap_eV": 0.85, "band_gap_with_spin_orbit_eV": 0.78, "least_direct_gap_with_spin_orbit_eV": 0.78}, "measured": ["The measured optical gap is 1.2 eV, taken as a direct gap, at 300 K, from a Tauc plot of absorption, on a single crystal, taken here to be of the form with space group I-42m (Brik et al., arXiv:1311.6753, 2013).", "A measured optical gap includes the effect of vibrations, which usually narrow it, by as much as 1 eV in the widest gaps. The exciton's binding lowers it too, and only some calculations include that. It can lie above a calculated one where the gap is indirect or forbidden, or where it is read from a Tauc plot, which depends on the kind of transition that is assumed.", "Measured: band gap 1.29 eV (stannite, 300 K, indirect).", "Measured: band gap 1.2 eV (α, stannite type).", "Measured: band gap 1.2 eV (tetragonal stannite, single crystal, 300 K, optical absorption).", "Measured: band gap 1.29 eV (300 K).", "Measured: band gap 1.29 eV (α, stannite type).", "Measured: band gap 1.14 eV (powder, external quantum efficiency edge)."], "ground_state": {"method": "r²SCAN", "program": "dft", "energy_above_hull_meV_per_atom": 3, "band_gap_eV": 0.16, "magnetic_order": "none"}, "notes_on_the_results": {"notes": ["The remaining notes are on the crystal's structure and ground state.", "Learned potentials relaxed some other structures of this formula and put them higher, and DFT didn't calculate them, so one may still be lower."]}, "run_times": {"this_property": ["HSE06 single point with band energies, 2 runs (8 atoms, 75 k-points): 29 s (bands at 1 k-point) and 59 s (bands at 3 k-points) on 16 vCPUs (AMD EPYC).", "HSE06 single point (8 atoms, 75 k-points): 38 s on 16 vCPUs (AMD EPYC).", "r²SCAN+SOC single point with band energies (8 atoms, 75 k-points, with a search for the band edges): 66 s on 16 vCPUs (AMD EPYC).", "HSE06+SOC single point (8 atoms, 75 k-points): 2.8 min on 16 vCPUs (AMD EPYC).", "HSE06+SOC single point with band energies (8 atoms, 75 k-points, bands at 3 k-points): 4.8 min on 32 vCPUs (Intel Xeon).", "Together these used 4.1 vCPU-hours."]}}